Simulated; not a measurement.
{"formula": "In2SnSe4", "space_group": "C2/m", "property": "lattice thermal conductivity", "of": {"temperature_K": 300}, "method": {"name": "harmonic phonons by finite displacements in r²SCAN+rVV10", "program": "Our DFT code for the forces and phonopy 4.13 for the interpolation, with our own scripts for the force constants and sums", "known_error": "In our tests of r²SCAN, 11 of 136 crystals with a measured structure had an imaginary mode, and in 7 crystals whose lowest mode was at 20i to 73i cm⁻¹, VASP's lay within 9 cm⁻¹ of it."}, "notes": ["The electrons are smeared by 0.15 eV, which weakens any anomaly that comes from the Fermi surface.", "In a metal an imaginary mode can depend on the functional: in our test on a compound without moments, one of about 70i cm⁻¹ in r²SCAN was a real 75 in PBEsol.", "The k-points can move a metal's low modes far: in our tests a denser mesh raised one by half in one metal, and made a large imaginary one real in another.", "Wavevectors q are in the reciprocal axes of the conventional cell.", "The values leave out spin–orbit coupling."], "caution": "The crystal's structure or ground state is in some doubt; see the notes after the results.", "structure": {"cell": {"a": 14.916, "b": 4.05, "c": 6.808, "beta": 113.47}, "sites": [["In", "4i", 0.2659, 0, 0.2827], ["Sn", "2a", 0, 0, 0], ["Se", "4i", 0.1302, 0, 0.4623], ["Se", "4i", 0.3563, 0, 0.0085]], "relaxed_in": "r²SCAN+rVV10", "starting_structure": "a calculated one from the Alexandria database"}, "values": {"conductivity_W_per_m_K": null}, "ground_state": {"method": "r²SCAN+rVV10", "program": "our DFT code", "energy_above_hull_meV_per_atom": 38, "magnetic_order": "none"}, "notes_on_the_results": {"notes": ["No conductivity was calculated, since the Boltzmann equation needs every phonon to be real.", "There are imaginary modes at 1 of the 6 wavevectors that were calculated. The lowest calculated mode is 23i cm⁻¹ at q = (0, 0, 1/2). It has 89% of its kinetic energy on Se. Se moves furthest. So the crystal, as calculated, would probably distort at 0 K, unless zero-point motion prevents it. Heat can make such a structure stable, which harmonic phonons can't show.", "The remaining notes are on the crystal's structure and ground state.", "The ground state's bands, in r²SCAN+rVV10, touch or overlap only slightly, and that functional can close a real gap."]}, "run_times": {"this_property": ["Our DFT code, r²SCAN+rVV10 single point, 82 runs: from 11 s (7 atoms, 512 k-points) to 2.3 min (14 atoms, 640 k-points) on 16 vCPUs, summing to 72 min.", "phonopy, phonon spectrum and thermal properties from given force constants (7 atoms): 2 s on 4 vCPUs (AMD EPYC).", "phonopy, phonon density of states from given force constants (7 atoms): 1 s on 4 vCPUs (AMD EPYC).", "Together these used 19 vCPU-hours."]}}